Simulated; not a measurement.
{"formula": "V4O5F7", "space_group": "P1", "property": "band gap", "method": {"name": "HSE06, without phonons or spin–orbit coupling", "program": "dft", "known_error": "In our tests on seven magnetic oxides of Ti or V, HSE06's gap was 0.9 to 2.2 eV wider than the measured one."}, "notes": ["Whether the gap is direct is judged in the zone of the magnetic cell, which is twice as large as the crystal's primitive cell and folds its bands.", "Excitations within a partly filled d shell can absorb light far below this gap.", "The remaining notes are on the crystal's structure and ground state.", "r²SCAN+U can choose the wrong magnetic order, or give one to a crystal that really has none.", "A U can give moments to a compound with one d electron that really has none, as it does the metal SrVO₃, and VO₂, whose ions really pair."], "caution": "The crystal's structure or ground state is in some doubt; see the notes after the results.", "structure": {"cell": {"a": 5.125, "b": 5.328, "c": 7.307, "alpha": 87.17, "beta": 89.88, "gamma": 89.87}, "sites": [["V", "1a", 0, 0, 0], ["V", "1a", -0.0008, 0.0667, 0.5123], ["V", "1a", 0.49, 0.492, 0.0159], ["V", "1a", 0.5014, 0.5771, 0.5255], ["O", "1a", 0.2426, 0.818, 0.9597], ["O", "1a", 0.2401, 0.2462, 0.5539], ["O", "1a", 0.5522, 0.543, 0.748], ["O", "1a", 0.6691, 0.2449, 0.0458], ["O", "1a", 0.6722, 0.8219, 0.4626], ["F", "1a", 0.0607, 0.0382, 0.2559], ["F", "1a", 0.1653, 0.3234, 0.9561], ["F", "1a", 0.1728, 0.7406, 0.5505], ["F", "1a", 0.3682, 0.5307, 0.2641], ["F", "1a", 0.7419, 0.329, 0.4532], ["F", "1a", 0.7473, 0.7435, 0.0671], ["F", "1a", 0.8544, 0.0291, 0.7557]], "relaxed_in": "r²SCAN+U (U = 1 eV on V)", "starting_structure": "a calculated one from the Materials Project"}, "values": {"band_gap_eV": 3.05, "gap_type": "indirect", "least_direct_gap_eV": 3.13, "sizes_of_the_largest_moments_within_atomic_spheres_μB": {"V": 0.74, "O": 0.12}}, "ground_state": {"method": "r²SCAN+U", "program": "dft", "energy_above_hull_meV_per_atom": 30, "band_gap_eV": 1.52, "magnetic_order": "antiferromagnetic", "kind_of_order_is_decided_in_this_method": false}, "notes_on_the_results": {"notes": ["The remaining notes are on the crystal's structure and ground state.", "Another structure of this formula, one from the Materials Project in space group P1 too but with its atoms arranged differently, lies 24 meV per atom below the crystal.", "The magnetic order is undecided, since the lowest states are too close to rank with confidence.", "The gap depends on the order: in r²SCAN+U and on the same k-points, another state, with a net moment of 1.0 μB per formula unit, has a gap that is 0.08 eV narrower."]}, "run_times": {"this_property": ["HSE06 single point with band energies (32 atoms, 3×3×3 k-mesh, bands at 10 k-points, spin-polarised): 3.3 min on 16 vCPUs (Intel Xeon)."]}}